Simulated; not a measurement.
{"formula": "Sc4Ag3Au2", "space_group": "P-3m1", "property": "optical response and colour of a metal", "method": {"name": "r²SCAN", "program": "dft", "known_error": "In our tests on 21 metals, its reflectance near 633 nm missed the measured one by 4 percentage points in the median, but by 19 to 28 in copper, TiN and AuAl₂, and in an earlier test by 38 in VN."}, "notes": ["The spectrum is that of independent particles, without local fields or spin–orbit coupling. The free electrons' damping isn't calculated, but taken as 0.1 eV. The transitions between bands are smeared by 0.1 eV, and their lifetimes, which would smooth peaks and dips, are left out.", "A reflectance is a flat surface's at normal incidence, and the colour is that of its mirror reflection in daylight. They and ε are means over polarisations. The film is free-standing and has that mean ε, and the sunlight is AM1.5G. The sphere is far smaller than the wavelength, and a value for a range is a mean over photon energy.", "r²SCAN puts the filled d bands of Ag and Au too high, so any transitions from them begin too low, in a true metal by some tenths of an eV.", "The lowest plasmon is taken as the first energy at which ε₁ rises through zero with an ε₂ under 2, or under 5 if that zero is sharp. The strongest peak of energy loss can lie far higher. Over 8 eV ε₁ often grazes zero, so the plasmon can be many eV wide, and another zero could have counted. Its energy hasn't been tested against measurement."], "structure": {"cell": {"a": 4.734, "c": 9.03}, "sites": [["Sc", "2c", 0, 0, 0.3333], ["Sc", "2d", "1/3", "2/3", 0.1216], ["Ag", "1a", 0, 0, 0], ["Ag", "2d", "1/3", "2/3", 0.4907], ["Au", "2d", "1/3", "2/3", 0.8144]], "relaxed_in": "r²SCAN", "starting_structure": "a calculated one from the Alexandria database"}, "values": {"unscreened_plasma_energy_of_free_electrons_eV": 3.06, "least_unscreened_plasma_energy_over_polarisations_eV": 2.92, "polarisation_of_plasmon_and_onset": "none, as they are those of the mean ε", "lowest_plasmon_eV": 11.19, "interband_onset_eV": null, "reflectance_percent": {"450 nm": 38, "550 nm": 42, "633 nm": 58, "650 nm": 59}, "permittivity_at_633_nm": {"ε1": -6.0, "ε2": 10}, "interband_ε2": {"0.5 eV": 89, "0.75 eV": 61, "1 eV": 45, "1.25 eV": 25, "1.5 eV": 17, "2 eV": 9.6, "3 eV": 9.3, "5 eV": 8.3}, "plasmonic_quality_−ε1/ε2_at_633_nm": 0.59, "colour_CIELAB": {"L*": 73, "a*": 11, "b*": 8, "C*": 13}, "sunlight_absorbed_by_an_opaque_piece_percent": 40, "daylight_through_a_10_nm_film_percent": 45, "width_of_hyperbolic_range_eV": 0.0, "absorption_of_a_small_sphere_in_water_um2_per_um3": {"400 to 700 nm": 25, "700 to 1350 nm": 5.9}, "mean_interband_ε2_from_800_to_2500_nm": 45}, "ground_state": {"method": "r²SCAN", "program": "dft", "energy_above_hull_meV_per_atom": 79, "magnetic_order": "none"}, "notes_on_the_results": {"notes": ["The free electrons' plasma energy is 3.06 eV (3.1 across c and 2.9 along c). The mean ε₁ first rises through zero at 2.37 eV, but with an ε₂ of 8.2 that is too damped to count as a plasmon. The lowest zero that is sharp, or has little loss, is the plasmon at 11.19 eV.", "Up to 8 eV, the mean ε₂ of the transitions between bands has a local peak of 8.7 at 5.2 eV. It is already over 1 at 0.3 eV, the lowest energy that is looked at, so no onset is given. A clear window, in which it stays under 1 just above the plasmon, is looked for only where the plasmon lies under 5 eV.", "At 633 nm, depending on the polarisation, it reflects 56% across c and 62% along c, a contrast of 6 points.", "Between 0.5 and 5 eV, a small sphere of it in water absorbs with its most prominent peak at 3.67 eV, where its cross-section for each volume is 47 μm² per μm³ and ε is −0.60 + 7.1i for the polarisation that absorbs most. The sphere's plasmon needs ε₁ near −3.5 and a small ε₂.", "From 2.33 eV to 3.40 eV, ε₁ is negative for one polarisation and positive for another, and that is the widest of several such stretches. But to count as hyperbolic it has to be larger in size than ε₂ in both, and no such range is 0.05 eV wide. Within that stretch it comes nearest at 2.97 eV, where ε is 1.4 + 9.1i across c and −1.6 + 9.9i along c."]}, "run_times": {"this_property": ["r²SCAN single point with independent-particle optics (9 atoms, 405 k-points, 142 bands, k·p interpolation between the k-points): 1.7 min on 4 vCPUs (Intel Xeon)."]}}